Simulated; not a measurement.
{"property": "formation energy and charge levels of a defect in a 2D semiconductor or insulator", "host": "monolayer WSe₂ (2H)", "formula": "WSe2", "defect": "the atoms of CF on a site of Se", "symbol": "CF_Se", "series": ["Groups on a site of Se, in monolayer WSe₂, with what is put in changing", "Monolayers with CF on the site of an anion, with the host changing"], "method": "Plane-wave PAW DFT in our DFT code, on a free-standing monolayer that repeats only in its plane, with no symmetry and no vibrations. r²SCAN+rVV10 made 63 rough relaxations in a cell of 48 sites at one k-point, from different sites, remade bonds, random moves and net spins, and from the lowest neutral shapes among 120 relaxations in a learned potential. The search had no starts from the learned potential PET-MAD. In 3,051 other cases its starts gave a neutral form over 0.1 eV (4% of a typical gap) below the other first starts' in 1.0%, and such a form of another defect in 2.4%. That test covered only neutral states. r²SCAN+rVV10 relaxed the lowest few at each charge in the main cell of 108 sites at Γ, and HSE06, which has no dispersion here, relaxed the lowest few of those, and each charge's shape at the next. r²SCAN+rVV10 also tried HSE06's lowest. rev-vdW-DF2 relaxed only r²SCAN+rVV10's lowest, or failing that HSE06's. Each of these three functionals has its own lattice, which is held. Forces were brought under 0.025 eV/Å. The charges from −2 to +2 were tried. The screened hybrid is a single point on HSE06's structure. It is r²SCAN with a share of exact exchange that follows the sheet's calculated screening, from 6% at short range to 100% at long range. Spin–orbit coupling is only in the values that name it, which are single points with any moment along the normal. Each listed charge's lowest state in the main cell was tested by our DFT code's search for lower electronic states. A charged cell is corrected to a lone defect by our own form of the dielectric-slab correction (after Komsa and others, Phys. Rev. X 4, 031044), with r²SCAN+rVV10's static polarisabilities and the far atoms' potentials.", "lab_check_and_known_error": "This kind missed its lab check for levels, sites and ionisation energies, and passed it for the type of doping. The levels were measured by tunnelling in Mo and W dichalcogenides on substrates, while these sheets are free, and are themselves uncertain by 0.1 to 0.35 eV. With spin–orbit shifts added, HSE06's one-electron levels missed 21 measured depths by 0.30 eV on average (14% of the gap, against a mark of 10%), mostly by being shallower, and ordered 87% of clearly different pairs rightly. Its charge transition levels missed 12 by 0.29 eV (15%), the screened hybrid's by 0.27 (14%), and both ordered only 55% rightly. HSE06 had the measured type of doping in 24 of 26 cases, and the site, shape or spin in 10 of 14, some of them measured on thicker crystals, and two hosts' ionisation energies missed by 3% on average. Before doubtful measurements were set aside those were 25 of 29, 10 of 15 and, for three hosts, 6%. No formation energy was checked against a measurement. In r²SCAN+rVV10, and mostly in Mo and W dichalcogenides, a cell about twice as large moved formation energies and levels by 0.02 eV on average (under 1% of the mean energy or gap), though a shallow carrier's can move by 0.2. In that functional VASP repeated 49 formation energies to 0.02 eV on average (0.7% of their mean size), and 99 levels to under 0.01 eV (0.3% of the gap). In 59 cases from across this kind, a search with three times the starts found an HSE06 state that was over 0.1 eV lower (4% of a typical gap) at 10 of 195 charges, by up to 0.85 eV, though at none in a Mo or W dichalcogenide.", "definitions": "A defect counts as named while its guests stay near their sites and no other atom leaves its own by most of a bond. Other defects of the same atoms, such as swaps, weren't searched in full. Charge transition levels are thermodynamic, between the lowest shapes and spins found at each charge, and include the weakly screened energy of charging a sheet in vacuum. Of the band gaps, only the screened hybrid's and G₀W₀'s have that energy too, so a level just beyond another method's edge (a negative depth) can be inside a free sheet's gap. The screened hybrid's depths can be a few tenths of an eV too large, as its gap is mostly wider than G₀W₀'s and lacks spin–orbit coupling. A substrate or a dielectric would narrow the gap, and make donors and acceptors shallower. A carrier spreads over the cell if its mean weight on the outer half of the atoms is over 60% of that on all. A charge that is only such a carrier isn't counted, and a method that doesn't hold a charge has no value for its levels. A defect that is positive at mid-gap acts as a donor, and one that is negative as an acceptor, while a neutral one may still be a deep trap. There two charges are given where a level lies within 0.1 eV, and a neutral defect's spread carrier counts as given up. The screening length is 2π times the in-plane polarisability. One-electron levels are Kohn–Sham eigenvalues above that method's valence band, aligned by the far atoms with no charge correction. They're among the ten bands on either side of the last filled one, less those that spread over the cell. Without spin or spin–orbit coupling each holds two electrons. HSE06's solid reservoirs have r²SCAN+rVV10's cells, which are scaled to its own minimum unless they hold layers, chains or molecules. In a limit that is rich in one of the host's elements, the monolayer sets the other's, and no further compound is considered. A method in which the monolayer is unstable against its elements has no such limits. Heights count from the bent sheet, and nearest atoms are in Å from the defect's middle, with z along the normal. Moments are Hirshfeld's. A small v is a vacancy.", "notes": ["At the charge +2, r²SCAN+rVV10 didn't hold a further hole at the defect.", "At the charge -2, r²SCAN+rVV10 didn't hold a further electron at the defect.", "In the screened hybrid the charge +1 is stable over less than 0.15 eV, which is within the method's error."], "host_values": {"lattice_constants_Å": {"HSE06": [3.287], "r²SCAN+rVV10": [3.299], "rev-vdW-DF2": [3.304]}, "bonds_in_HSE06_Å": {"W–Se": [2.52]}, "band_gap_eV": {"HSE06": 2.08, "screened hybrid": 2.58, "r²SCAN+rVV10": 1.7, "rev-vdW-DF2": 1.6, "r²SCAN+rVV10 with spin–orbit coupling": 1.41, "G₀W₀ from r²SCAN, on HSE06's structure": 2.35}, "valence_band_from_the_vacuum_eV": {"HSE06": -5.47, "screened hybrid": -5.77, "r²SCAN+rVV10": -5.34, "rev-vdW-DF2": -5.31, "r²SCAN+rVV10 with spin–orbit coupling": -5.09}, "static_screening_length_in_r²SCAN+rVV10_Å": 44.1, "formation_energy_eV_per_formula_unit": {"HSE06": -1.94, "r²SCAN+rVV10": -1.62, "rev-vdW-DF2": -1.48}}, "formation_energy_when_neutral_eV": {"from graphite, F₂ gas and solid Se (P3_121)": {"HSE06": 0.45, "r²SCAN+rVV10": 0.1, "rev-vdW-DF2": 0.02}, "on the two limits": "They are lower bounds, since a guest's own compounds with the host's elements may form first, which can raise them by several eV.", "W-rich, with C from graphite and F from F₂ gas": {"HSE06": -0.52, "r²SCAN+rVV10": -0.71, "rev-vdW-DF2": -0.72}, "Se-rich, with C from graphite and F from F₂ gas": {"HSE06": 0.45, "r²SCAN+rVV10": 0.1, "rev-vdW-DF2": 0.02}}, "charge_with_the_Fermi_level_at_mid_gap": {"HSE06": "-1", "screened hybrid": "-1", "r²SCAN+rVV10": "-1", "rev-vdW-DF2": "-1"}, "charges_stable_within_the_gap": {"HSE06": [0, -1], "screened hybrid": [1, 0, -1]}, "charge_transition_levels": [{"transition": "(+1/0)", "caution": "Some of these results are doubtful; see the notes after them.", "from_the_vacuum_eV": {"HSE06": -5.69, "screened hybrid": -5.69, "r²SCAN+rVV10": -5.6}, "above_the_valence_band_eV": {"HSE06": -0.22, "screened hybrid": 0.08, "r²SCAN+rVV10": -0.26}, "below_the_conduction_band_eV": {"HSE06": 2.29, "screened hybrid": 2.5, "r²SCAN+rVV10": 1.96}, "notes_on_the_results": {"caution": ["The defect overlaps its images, so this value depends on the cell's size. In r²SCAN+rVV10 it moves by -0.18 eV from Γ to the zone's boundary."]}}, {"transition": "(0/-1)", "caution": "Some of these results are doubtful; see the notes after them.", "from_the_vacuum_eV": {"HSE06": -4.93, "screened hybrid": -4.92, "r²SCAN+rVV10": -4.87, "rev-vdW-DF2": -4.86, "r²SCAN+rVV10 with spin–orbit coupling": -4.7}, "above_the_valence_band_eV": {"HSE06": 0.55, "screened hybrid": 0.85, "r²SCAN+rVV10": 0.48, "rev-vdW-DF2": 0.45, "r²SCAN+rVV10 with spin–orbit coupling": 0.39}, "below_the_conduction_band_eV": {"HSE06": 1.53, "screened hybrid": 1.73, "r²SCAN+rVV10": 1.23, "rev-vdW-DF2": 1.14, "r²SCAN+rVV10 with spin–orbit coupling": 1.02}, "notes_on_the_results": {"caution": ["In r²SCAN+rVV10 with spin–orbit coupling a carrier spreads over the cell, unlike in HSE06."]}}], "agreement_of_the_methods": "HSE06, r²SCAN+rVV10 and rev-vdW-DF2 agree on the sign of the formation energy from the elements, and span 0.43 eV, or 96% of the largest. HSE06, screened hybrid, r²SCAN+rVV10 and rev-vdW-DF2 agree on its charge at mid-gap. From the vacuum, the 3 functionals' (+1/0) levels span 0.09 eV, or 4% of HSE06's gap. From the vacuum, the 4 functionals' (0/-1) levels span 0.07 eV, or 3% of HSE06's gap.", "states": [{"charge": 1, "method": "HSE06", "net_spin_μB": 0, "structure": "One C lies 0.60 Å inwards and 0.08 Å sideways from a site of Se, with 1 F at 1.36 Å and 3 W at 2.08, 2.18 and 2.20 Å. One F lies 0.76 Å outwards and 0.06 Å sideways from a site of Se, with 1 C at 1.36 Å.", "Bader_charges_e": ["C -0.32", "F -0.69"], "one_electron_levels_in_the_gap_eV": {"HSE06": ["0.28: empty, 65% on W, 28% on Se, 6% on C"]}, "charge_correction_eV": 0.68, "nearest_atoms": ["C 0.01 0.01 0.99", "F -0.01 -0.01 2.35", "W 1.53 0.91 -0.10", "W -0.15 -1.86 -0.11", "W -1.70 0.84 -0.11", "Se -0.07 -0.02 -1.84", "Se -1.67 2.73 1.58", "Se 1.52 -2.79 1.58", "Se 3.15 -0.02 1.61", "Se 1.55 2.77 1.61", "Se -3.29 -0.03 1.62", "Se -1.69 -2.81 1.62", "W 3.25 -1.92 -0.04"]}, {"charge": 0, "method": "HSE06", "net_spin_μB": 1, "structure": "One C lies 0.60 Å inwards and 0.05 Å sideways from a site of Se, with 1 F at 1.36 Å and 3 W at 2.10 and 2.17 (×2) Å. One F lies 0.77 Å outwards from a site of Se, with 1 C at 1.36 Å.", "largest_moments_μB": ["W 0.19", "W 0.16", "W 0.09", "W 0.06", "C 0.06"], "Bader_charges_e": ["C -0.33", "F -0.70"], "one_electron_levels_in_the_gap_eV": {"HSE06": ["0.41: down, empty, 64% on W, 27% on Se, 7% on C"], "r²SCAN+rVV10 with spin–orbit coupling": []}, "nearest_atoms": ["C 0.01 0.01 0.99", "F -0.01 -0.01 2.36", "W 1.56 0.88 -0.11", "W -1.64 0.85 -0.11", "W -0.07 -1.87 -0.11", "Se -0.03 -0.03 -1.85", "Se 1.56 -2.80 1.59", "Se -1.63 2.74 1.59", "Se 1.58 2.75 1.60", "Se -1.64 -2.81 1.60", "Se 3.18 -0.03 1.61", "Se -3.25 -0.03 1.61"]}, {"charge": -1, "method": "HSE06", "net_spin_μB": 0, "structure": "One C lies 0.60 Å inwards from a site of Se, with 1 F at 1.38 Å and 3 W at 2.13 Å. One F lies 0.78 Å outwards from a site of Se, with 1 C at 1.38 Å.", "Bader_charges_e": ["C -0.36", "F -0.70"], "one_electron_levels_in_the_gap_eV": {"HSE06": [], "r²SCAN+rVV10 with spin–orbit coupling": []}, "charge_correction_eV": 0.77, "nearest_atoms": ["C 0.00 0.00 0.99", "F 0.00 0.00 2.37", "W 0.00 -1.82 -0.12", "W -1.58 0.91 -0.12", "W 1.58 0.91 -0.12", "Se 0.00 0.00 -1.87", "Se -1.60 2.77 1.59", "Se 1.60 -2.77 1.59", "Se 3.20 0.00 1.59", "Se 1.60 2.77 1.59", "Se -3.20 0.00 1.59", "Se -1.60 -2.77 1.59"]}], "lowest_neutral_shapes_of_the_search": [{"method": "r²SCAN+rVV10, roughly, in the small cell", "above_the_lowest_eV": 0.0, "net_spin_μB": 1, "structure": "One C lies 0.61 Å inwards and 0.05 Å sideways from a site of Se, with 1 F at 1.38 Å and 3 W at 2.11, 2.13 and 2.19 Å. One F lies 0.77 Å outwards and 0.05 Å sideways from a site of Se, with 1 C at 1.38 Å."}, {"method": "r²SCAN+rVV10, roughly, in the small cell", "above_the_lowest_eV": 2.19, "net_spin_μB": 1, "structure": "One C lies 0.08 Å from the sheet's middle plane, in a hollow, with 3 W at 2.01, 2.07 and 2.10 Å. One F lies 0.32 Å inwards and 0.50 Å sideways from a site of Se, with 2 W at 2.09 and 2.21 Å. From it, that site's other neighbours are 1 W at 2.96 Å."}], "run_times": ["r²SCAN+rVV10 single point in our DFT code (48 atoms): 18 s on 4 vCPUs (AMD EPYC).", "r²SCAN+rVV10 rough relaxations of the search, up to eight in turn, in our DFT code, 14 runs (49 atoms): 47 to 2,453 s each on 4 vCPUs (AMD EPYC, AMD EPYC 9755, Intel Xeon).", "relaxations with a learned potential, and not DFT (49 atoms): 8 s on one shared H100.", "r²SCAN+rVV10 single point in our DFT code, 5 runs (108 to 109 atoms): 47 to 234 s each on 16 vCPUs (AMD EPYC, AMD EPYC 9755).", "r²SCAN+rVV10 relaxation in our DFT code, 5 runs (109 atoms): 163 to 413 s each on 16 vCPUs (AMD EPYC 9755).", "HSE06 single point in our DFT code (108 atoms): 17 s on one H200.", "HSE06 relaxation in our DFT code, 3 runs (109 atoms): 14 to 26 s each on one H100.", "HSE06 search for a lower electronic state in our DFT code, 3 runs (109 atoms): 59 to 97 s each on one H100.", "r²SCAN+rVV10 search for a lower electronic state in our DFT code, 3 runs (109 atoms): 521 to 1,286 s each on 16 vCPUs (AMD EPYC 9755, Intel Xeon 6975P-C).", "screened hybrid single point in our DFT code (108 atoms): 36 s on one H200.", "screened hybrid single point with a search for a lower electronic state in our DFT code, 3 runs (109 atoms): 55 to 151 s each on one H100.", "rev-vdW-DF2 single point in our DFT code (108 atoms): 42 s on 16 vCPUs (AMD EPYC).", "rev-vdW-DF2 relaxation with a search for a lower electronic state in our DFT code, 3 runs (109 atoms): 129 to 347 s each on 16 vCPUs (AMD EPYC 9755, Intel Xeon 6975P-C).", "r²SCAN+rVV10 spin–orbit single point in our DFT code (108 atoms): 15 s on one H200.", "r²SCAN+rVV10 spin–orbit single point with a search for a lower electronic state in our DFT code, 3 runs (109 atoms): 25 to 54 s each on one H100."]}